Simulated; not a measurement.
{"formula": "Ga2Se3", "space_group": "Cc", "property": "the gap and the moments in a hybrid functional", "method": {"name": "a hybrid functional, starting from the crystal as relaxed in r²SCAN", "program": "dft", "settings": {"hybrid": "B3LYP"}, "run_in": "B3LYP", "as_run": ["The DFT code calculated the crystal as relaxed in r²SCAN, with no atom moved, in B3LYP, which has 20% exact exchange at every range, with parameters fitted to molecules."], "in_general": "Bands and any moments are made self-consistent in the hybrid from the ground state's magnetic order, with atoms held and without spin–orbit coupling. The less a crystal screens, the more exact exchange it needs. In our tests against 125 nonmagnetic solids' measured gaps, HSE06 was mostly nearer where PBE0 gave under 5 eV, which averaged 0.5 too wide. PBE0 was nearer above. Beyond 6.5 eV both fell short. The DFT code gives the levels and the moments, and our own scripts find the band edges among them."}, "notes": ["The DFT code calculated the crystal as relaxed in r²SCAN, with no atom moved, in B3LYP, which has 20% exact exchange at every range, with parameters fitted to molecules."], "structure": {"cell": {"a": 6.727, "b": 11.829, "c": 6.696, "beta": 108.6}, "sites": [["Ga", "4a", 0, 0.085, 0], ["Ga", "4a", 0.032, 0.2514, 0.5036], ["Se", "4a", 0.1342, 0.4146, 0.3631], ["Se", "4a", 0.145, 0.2565, 0.8898], ["Se", "4a", 0.1617, 0.0782, 0.3849]], "relaxed_in": "r²SCAN", "starting_structure": "a measured one from the Crystallography Open Database"}, "values": {"band_gap_by_B3LYP_in_eV": 2.36}, "notes_on_the_results": {"notes": ["Band gap (B3LYP): 2.36 eV, direct, at Γ. r²SCAN's own gap is 1.62 eV, and direct."]}, "run_times": {"this_calculation": ["B3LYP single point with band energies (10 atoms, 36 k-points, bands at 3 k-points): 27 s on 16 vCPUs (AMD EPYC)."]}}